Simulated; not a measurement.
{"formula": "LiH", "space_group": "Fm-3m", "property": "the electronic permittivity and Born charges in a chosen functional, on the same structure", "method": {"name": "the electrons' response, starting from the crystal as relaxed in r²SCAN", "program": "our DFT code", "settings": {"functional": "pbesol"}, "run_in": "PBEsol", "as_run": ["Our DFT code calculated the response to a field by perturbation theory in PBEsol, on the structure from r²SCAN."], "by_quantity": ["birefringence: PBEsol, on the structure from r²SCAN, of the electrons alone, at long wavelengths; in size", "electronic permittivity: PBEsol, on the structure from r²SCAN", "refractive index: PBEsol, on the structure from r²SCAN, of the electrons alone, at long wavelengths"], "in_general": "Perturbation theory in the chosen functional, with no U, gives the electrons' response to a uniform field, with local fields and exchange and correlation. The structure and magnetic order stay the ground state's, so a difference between functionals is the electrons' alone. Against about 20 crystals' measurements, the mean permittivity in PBEsol was typically 10% high, in r²SCAN 4% high and in HSE06 2% off, more at narrow gaps. Our DFT code, or in a repeat VASP, gives the permittivity and the Born charges, and our own scripts impose the crystal's symmetry and the charges' sum rule, and take square roots for the indices."}, "notes": ["Our DFT code calculated the response to a field by perturbation theory in PBEsol, on the structure from r²SCAN."], "structure": {"cell": {"a": 4.006}, "sites": [["Li", "4a", 0, 0, 0], ["H", "4b", 0.5, 0.5, 0.5]], "relaxed_in": "r²SCAN", "starting_structure": "a measured one, of the deuterated compound, from the Crystallography Open Database"}, "values": {"electronic_permittivity_in_PBEsol": 4.65, "refractive_index_in_PBEsol": 2.157, "birefringence_in_PBEsol": 0}, "notes_on_the_results": {"notes": ["Electronic permittivity ε∞, with the ions held: 4.65. Well below the gap and above the vibrations, the mean gives a refractive index of 2.157.", "Born charges in e, as means over directions: Li +1.02, H −1.02."]}, "run_times": {"this_calculation": ["Our DFT code, PBEsol single point (2 atoms, 8×8×8 k-mesh): 1 s on 4 vCPUs (Intel Xeon).", "Our DFT code, PBEsol DFPT permittivity and Born charges with their ground state (2 atoms, 8×8×8 k-mesh, 14×14×14 k-mesh for the field's response in a reduced basis): 3 s on 4 vCPUs (Intel Xeon).", "Together these used 12 vCPU-seconds."]}}